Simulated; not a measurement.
{"formula": "WO3", "space_group": "P2_1/c", "property": "point defect", "of": {"defect": "interstitial Co"}, "method": {"name": "DD-RSH-CAM supercell at one k-point, with the atoms relaxed from where r²SCAN left them after a search in PBEsol, and corrected for its size, with r²SCAN's changes of energy in a larger supercell of 160 atoms", "program": "VASP 6.6.1, with our DFT code for the band gap and the permittivities, and pydefect 0.10.1 for the correction", "known_error": "Only four levels of V to Ni in semiconductors were checked, which were 0.5 eV from measured ones on average and up to 1.2; those tests had no larger supercell and no relaxation in the hybrid. This method failed a later check on impurities of many sorts, though it would have passed without the cases in Ge. It missed 6 of 24 measured levels, and we allowed at most a fifth. With each missed one put at a band edge, it was off by 19% of the gap on average, and a guess of mid-gap by 28%. That leaves out 82 more, which it hadn't settled or hadn't been run for. Of the 17 in hosts other than Ge it missed 3, and was off by 14%, against that guess's 25%."}, "notes": ["Charges from +4 to −3 were calculated, in a supercell of 64 atoms whose images lie 10.4 Å apart. There, at one mean-value k-point, away from Γ, VASP relaxed 55 defect structures with PBEsol, and then, with r²SCAN, the best at each charge that the defect held. A relaxation stops, often at its first step in the second functional, once it is predicted to gain under 4 meV more in the first or 8 meV in the second, and that gain is counted. One that runs out of steps may have up to 50 meV left. The size correction (after Kumagai and Oba) uses a static permittivity of 10 to 60 by axis.", "The remaining notes are on the crystal's structure and ground state.", "The gap in r²SCAN is typically 20 to 30% too narrow, by our tests."], "caution": "Some of these results are doubtful; see the notes after them.", "structure": {"cell": {"a": 5.285, "b": 5.193, "c": 7.742, "beta": 91.37}, "sites": [["W", "4e", 0.2458, 0.2351, 0.2139], ["O", "4e", 0.0395, 0.5372, 0.2827], ["O", "4e", 0.2482, 0.1849, 0.4941], ["O", "4e", 0.4687, 0.5315, 0.7173]], "relaxed_in": "r²SCAN", "starting_structure": "a calculated one from the Materials Project"}, "values": {"host_band_gap_eV": 3.97, "stable_charges": null, "transition_levels": [{"charges": "+4/+2", "above_valence_band_eV": null, "below_conduction_band_eV": null}, {"charges": "+2/-1", "above_valence_band_eV": null, "below_conduction_band_eV": null}]}, "ground_state": {"method": "r²SCAN", "program": "our DFT code", "energy_above_hull_meV_per_atom": 0, "magnetic_order": "none"}, "notes_on_the_results": {"notes": ["VASP then relaxed the perfect cell and seven of the defect's structures in DD-RSH-CAM, on the same lattice. The perfect cell's atoms moved by up to 0.14 Å, which gained 0.66 eV, and the defect's structures were given the same moves beforehand. The valence-band top is the perfect cell's highest level, moved by r²SCAN's step from its k-point to the true top. The gap of 3.97 eV is DD-RSH-CAM's by our DFT code on r²SCAN's structure, plus the 0.03 eV by which relaxing widened it at the cell's k-point. These values leave out spin–orbit coupling, which narrows the ground state's gap by 0.02 eV. DD-RSH-CAM's share of exact exchange falls from 100% at short range to 19% at long range, which is the inverse of the crystal's electronic permittivity, and is half way between at 0.4 Å. Where a band edge is made of d levels whose shell isn't full, DD-RSH-CAM's gap can be far too wide: by 1 to 3 eV in the monoxides from MnO to NiO (Liu et al., 2020, J. Phys.: Condens. Matter 32, 015502). In our tests it is 0.7 eV too wide in TiO₂, whose shell is empty, and in LiCoO₂, whose cobalt has no moment, it is 6.5 eV where HSE06 gives 4.2.", "With r²SCAN, VASP also relaxed the states that are stable or nearly so in a larger supercell, of 160 atoms whose images lie 13.9 Å apart, and corrected them likewise. That changed their energies by +0.16 eV at +4, +0.23 eV at +3, +0.15 eV at +2, −0.24 eV at +1, −0.62 eV at 0 and −0.93 eV at −1. DD-RSH-CAM wasn't run in that cell, and its energies at those charges are given the same changes. A still larger cell might move a level by up to as much again, either way.", "As the Fermi level rises through the gap, the defect's charge seems to go from +4 to +2, then −1. (+4/+2) isn't settled, and came out 1.31 eV above the valence-band top and 2.66 eV below the conduction-band bottom. It takes more than one electron at once, but there the charge +3 lies 0.09 eV higher, so near that a negative U isn't shown. (+2/−1) isn't settled, and came out 2.90 eV above the valence-band top and 1.07 eV below the conduction-band bottom. It takes more than one electron at once, but there the charge +1 lies 0.06 eV higher and 0 lies 0.09 eV higher, so near that a negative U isn't shown.", "Counting from the valence-band top, the study from r²SCAN's energies, in HSE06's gap of 3.1 eV, has (+4/+3) at 1.12 eV; (+3/+2) at 1.30 eV; (+2/0) at 2.69 eV; (0/−1) at 2.91 eV. That puts (+4/+3) 1.97 eV, (+3/+2) 1.78 eV, (+2/0) 0.39 eV and (0/−1) 0.18 eV below HSE06's conduction-band bottom.", "At a charge of +2, with three unpaired electrons and 95% of the atoms' spin on one Co, it has 6 O at 2.10 to 2.28 Å. At a charge of +4, with one unpaired electron and 56% of the atoms' spin on one Co, it has 6 O at 2.06 to 2.37 Å. At a charge of −1, with four unpaired electrons and 62% of the atoms' spin on one Co, it has 6 O at 2.11 to 2.25 Å.", "The defect's own relaxation in DD-RSH-CAM gained 1.70 eV at +4, 0.31 eV at +3, 0.10 eV at +2, 0.17 eV at +1, 0.09 eV at 0, 0.11 eV at −1 and 0.33 eV at −3.", "The following capture's numbers are only for information, and aren't settled, since one of its two states isn't counted as stable. At a charge of +3 the defect can capture an electron from the conduction-band bottom, which frees 2.74 eV. The atoms then move, by 3.6 amu^½ Å in mass-weighted distance, and give 1.23 eV to phonons, so the emission peaks at 1.51 eV. Of that relaxation, 0.27 eV is the correction for the cell's size, mostly for the ions' polarisation beyond it. The motion and its forces are only those within the cell. By the forces that set off that motion, the phonons' mean energy is 71 meV, and so the Huang–Rhys factor is 17. That makes the band 0.70 eV wide at half its height in the cold, and 0.74 eV at 300 K. The two states' parabolas cross 0.47 eV up, which is the classical barrier to capture without light. Any error in DD-RSH-CAM's gap passes into these energies. This capture is at the level (+3/+2), 1.22 eV above the valence-band top and 2.74 eV below the conduction-band bottom. That isn't among the levels above, since the state at a charge of +3 misses being stable by 0.09 eV where it comes nearest. In that state, with four unpaired electrons and 84% of the atoms' spin on one Co, it has 6 O at 1.92 to 2.24 Å.", "Where Co has a partly filled d or f shell, its levels are less sure, since its starting structures and spins come from semilocal functionals, and a hybrid too can misplace such a shell. At a charge of +4 the host's own atoms have taken moments in the hybrid, which the runs without spin lack. That can make it far too stable, so these levels and energies can't be trusted.", "No charge more positive than +4 was calculated, though it may reach one, so a level may be missing. Only its likeliest places were calculated, so a lower one may have been missed. At a charge of 0 and −1 the larger supercell changed the energy by far more than is usual, so the two cells may have relaxed to different structures, and the energies and levels there are less sure. Only the nearest neighbours are listed, so longer bonds may be left out.", "In r²SCAN another spin lay about as low at a charge of +3. The hybrid may not have been run with that spin, so such a charge may be more stable than it seems here.", "This defect has no settled list of stable charges in HSE06 or DD-RSH-CAM, so the functionals aren't compared on those, or on whether it has donor or acceptor levels. Of the levels that can be compared, (+4/+3) differs most: r²SCAN and HSE06 put it 36% and 12% of the way up their gaps, and differ by 24% of the gap. Levels that aren't settled in HSE06 or DD-RSH-CAM are left out of this comparison, and the functionals may differ more on those. These results aren't independent: each hybrid starts from r²SCAN's structures and spins and tries no other charge, and r²SCAN takes HSE06's band edges."]}, "run_times": {"this_property": ["Our DFT code, r²SCAN DFPT permittivity and Born charges with their ground state (16 atoms, 72 k-points, further k-points of its own for the field's response): 39 s on 16 vCPUs (Intel Xeon).", "Our DFT code, RPA@r²SCAN dielectric matrix at one q-point with its ground state (16 atoms, 4 k-points, 886 empty bands, 150 eV screening cutoff): 13 s on 16 vCPUs (AMD EPYC).", "Our DFT code, DD-RSH-CAM single point (16 atoms, 48 k-points): 74 s on 16 vCPUs (Intel Xeon).", "Our DFT code, DD-RSH-CAM's screened stand-in single point with band energies (16 atoms, 48 k-points, bands at 4 k-points): 93 s on 16 vCPUs (AMD EPYC).", "Our DFT code, r²SCAN single point (16 atoms, 48 k-points): 5 s on 4 vCPUs (AMD EPYC).", "Our DFT code, HSE06 single point with band energies (16 atoms, 48 k-points, bands at 4 k-points): 72 s on 16 vCPUs (Intel Xeon).", "Our DFT code, r²SCAN single point with band energies (16 atoms, 96 k-points, bands at 4 k-points): 7 s on 4 vCPUs (AMD EPYC).", "Our DFT code, r²SCAN DFPT Γ-point phonons, permittivity and Born charges with their ground state (16 atoms, 72 k-points, further k-points of its own for the field's response): 84 s on 16 vCPUs (Intel Xeon).", "pydefect, finite-size charge corrections, 77 runs: 1 to 4 s each on 4 vCPUs, summing to 2.7 min.", "Its runs, timed or not, include those on the perfect crystal, and the semilocal search for the defect's structures."]}}